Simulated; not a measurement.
{"formula": "TiTaC2", "space_group": "P4/mmm", "property": "barrier to an atom's migration", "of": {"atom": "C", "mechanism": "vacancy", "path": "the easiest that leads in all three directions"}, "method": {"name": "r²SCAN in a supercell, on paths from nudged elastic bands in the learned potential PET-MAD", "program": "The DFT code, with UPET 0.3.1 and ASE 3.30 for the paths"}, "notes": ["The barrier is the least energy, above the lowest form of one isolated vacancy, at which the hops that were found join into one network in three directions. The energy to make the vacancy, its binding to other defects, and zero-point motion are left out.", "The supercell has 64 atoms and repeats every 8.8 Å, with the crystal's lattice held. The vacancy is neutral, since the crystal is a metal.", "The potential's own values and the size corrections come from structures that the learned potential PET-MAD relaxed and DFT didn't. The potential was trained on r²SCAN.", "Each energy has its own size correction, for the strain between the defect and its periodic copies, which the potential finds in a cell of 320 atoms.", "An element's sites are numbered in the order in which the structure lists them.", "Fixed settings of the search for hops, unless a run says otherwise: BFGS relaxes the defect's forms to 0.015 eV/Å or for 150 steps, whichever comes first. A band starts with 5 to 9 images between its ends, and has springs of 1 eV/Å² and the improved tangent. FIRE moves it to 0.3 eV/Å or for 25 steps, and then, with its top image climbing and looser limits for the others, to 0.04 eV/Å or for 80 steps. A band that passes a resting place is split there. A top image that hasn't settled is then moved on its own, by BFGS. A hop is given up if its ends relax to other places, if over 0.12 eV/Å is left on its top image, or if an atom jumps over 2.2 Å between images. In a larger cell BFGS relaxes each form and saddle to 0.01 eV/Å or for 110 steps, with a saddle kept from moving along its band. Any band still running 120 minutes into the search is stopped, and so is any relaxation at 180 minutes.", "Fixed settings of DFT's correction of a hop: it takes up to 10 quasi-Newton steps, which start from the potential's force constants and move no atom over 0.2 Å. They end once the next is predicted to change the energy by under 0.02 eV, or 0.06 after the last that is allowed, and that change is added. A saddle whose first forces reach 0.15 eV/Å (rms) is also tested by a step off it, if any step is left.", "The values leave out spin–orbit coupling."], "caution": "Some of these results are doubtful; see the notes after them.", "structure": {"cell": {"a": 3.115, "c": 4.391}, "sites": [["Ti", "1a", 0, 0, 0], ["Ta", "1d", 0.5, 0.5, 0.5], ["C", "1b", 0, 0, 0.5], ["C", "1c", 0.5, 0.5, 0]], "relaxed_in": "r²SCAN", "starting_structure": "an ordered model of a disordered alloy, made by putting other elements into a structure from the Materials Project or the Crystallography Open Database and relaxing it with the learned potential PET-OMat"}, "values": {"barrier_in_all_three_directions_eV": 4.56, "hops_calculated_in_DFT": [{"between": "C2 and C1", "length_Å": 3.11, "direction": "along ⟨111⟩", "saddle_above_the_lowest_form_eV": 4.56}], "neighbours_of_the_moving_atom": {"at_the_limiting_saddle": "1 Ti at 1.85 Å and 1 Ta at 1.94 Å", "nearest_other_atom_there": "Ta at 2.65 Å", "nearest_Ti_there_had_they_not_moved": "1.50 Å", "nearest_Ti_when_it_is_on_its_lattice_site": "2 at 2.20 Å"}, "size_correction_in_the_barrier_eV": -0.1, "by_the_learned_potential_alone": {"barrier_in_all_three_directions_eV": 3.84, "energies_along_the_limiting_hop_without_size_correction_eV": [0.0, 1.22, 3.14, 3.95, 3.27, 1.34, 0.17], "limiting_hop_bows_by_Å": 0.0}}, "ground_state": {"method": "r²SCAN", "program": "dft", "energy_above_hull_meV_per_atom": 0, "magnetic_order": "none"}, "notes_on_the_results": {"notes": ["As the potential relaxes it, without DFT, the vacancy is lowest at C2. It is 0.18 eV higher at C1.", "On the potential's vacancy and saddle, r²SCAN found forces of 0.22 eV/Å (rms). Relaxing them in r²SCAN moved atoms by up to 0.09 Å. That took 1 step for the vacancy and 1 step for the saddle.", "The easiest path, which crosses the crystal in the ab plane, takes 4.07 eV, by a calculation that rests partly on structures which only the potential relaxed.", "The potential's own barrier is rough, as any over 3 eV is, since a potential learns few cells that are so squeezed.", "In the supercell the potential has 3.67 eV for the saddle that limits its own easiest path, and on the same structures, with no atom moved, a second potential, PET-OMat, has 3.73 eV.", "The search follows a limited number of forms and hops, and can miss a lower path. Of 7 candidate hops, 3 were followed to a saddle."]}, "run_times": {"this_property": ["The learned potential PET-MAD, relaxations and nudged elastic bands for a vacancy's hops (63 atoms, at least 3 paths, minima and saddles relaxed again with 319 atoms): 7.4 min on 16 vCPUs (AMD EPYC).", "The learned potential PET-MAD, finite-difference Hessian to precondition DFT's steps, 2 runs (63 atoms): 51 to 55 s each on 4 vCPUs (AMD EPYC).", "r²SCAN single point, 5 runs (63 atoms, 75 k-points): 17 to 95 s each on 16 vCPUs (AMD EPYC), summing to 4.2 min.", "Together these used 3.2 vCPU-hours."]}}